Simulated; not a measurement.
{"formula": "BaNi2P2", "space_group": "I4/mmm", "property": "surface energy and work function", "of": {"face": "(1 0 3)", "termination": "Ni, with BaP2 at 0.70 Å beneath it as cut"}, "method": {"name": "r²SCAN on a slab", "program": "dft", "known_error": "In our r²SCAN tests, work functions were 0.2 eV too low on average and up to 0.7 (37 faces of 16 crystals), and five elements' mean surface energies within 21% of measurement; compounds' are untested."}, "notes": ["Those differ slightly, which adds to the error of any difference between the runs, and can by itself fail a check.", "The slab has no spin, so any moment that Ni would take up at the face is left out.", "The surface stress is rough: in our test on one face of a metal, it went from 0.8 to 1.9 N/m with the mesh and the thickness.", "The cut breaks 12.2 Ba–P (3.37 Å), 6.1 Ni–Ni (2.76 Å) and 6.1 Ni–P (2.23 Å) bonds per nm², for the two new faces together.", "The slab is bare and stoichiometric. A learned potential (PET-OMat) chose its cut and starting positions, from which r²SCAN relaxed it. A reconstruction may have been missed, and no other thickness was tried."], "values": {"surface_energy_J_per_m2": 0.71, "work_function_eV": 3.53, "tensile_surface_stress_averaged_over_directions_N_per_m": 0.2, "outer_atoms_move_out_from_slab_middle_A": {"Ni": -0.41}}, "structure": {"cell": {"a": 3.906, "c": 12.024}, "sites": [["Ba", "2a", 0, 0, 0], ["Ni", "4d", 0, 0.5, 0.25], ["P", "4e", 0, 0, 0.3398]], "relaxed_in": "r²SCAN", "starting_structure": "a calculated one from the Materials Project", "slab": {"atoms": 30, "thickness_A": 16.8, "surface_cell": {"a": 3.91, "b": 8.62, "gamma": 103.1}}}, "ground_state": {"method": "r²SCAN", "program": "dft", "energy_above_hull_meV_per_atom": 0, "magnetic_order": "none"}, "run_times": {"this_property": ["The learned potential PET-OMat, first guess at the structure, which DFT may not use (5 atoms): 8 s on 4 vCPUs (Intel Xeon).", "The learned potential PET-OMat, screening and relaxations of candidate slabs, 3 runs (at most 112 atoms): from 27 s (1 face) to 2.0 min (12 faces) on 16 vCPUs, summing to 3.1 min.", "r²SCAN relaxation in a fixed cell, 3 runs (cell with vacuum): from 35 s (20 atoms, 60 k-points, 4 steps) to 91 s (40 atoms, 30 k-points, 7 steps) on 16 vCPUs (AMD EPYC), summing to 3.2 min.", "r²SCAN single point, 4 runs: from 34 s (10 atoms, 1,134 k-points) to 92 s (40 atoms, 63 k-points, cell with vacuum) on 16 vCPUs (AMD EPYC), summing to 3.8 min.", "r²SCAN single point (5 atoms, 3,528 k-points): 61 s on 4 vCPUs (AMD EPYC).", "r²SCAN single point, 2 runs: 63 s (5 atoms, 2,352 k-points) and 72 s (10 atoms, 1,100 k-points) on 4 vCPUs (Intel Xeon).", "r²SCAN relaxation in a fixed cell (30 atoms, 49 k-points, cell with vacuum, 4 steps): 40 s on 16 vCPUs (AMD EPYC).", "r²SCAN single point (30 atoms, 100 k-points, cell with vacuum): 8.2 min on 4 vCPUs (Intel Xeon Platinum 8488C).", "Together these used 3.6 vCPU-hours.", "These runs were for 4 cuts of its faces together."]}}